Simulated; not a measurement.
{"formula": "C7H14CdN2O11P2", "space_group": "P-1", "property": "electric field gradients and quadrupole couplings", "method": {"name": "r²SCAN+rVV10", "program": "dft", "known_error": "In our tests on 74 crystals, 83 quadrupole couplings of various elements lay typically 10% from the measured ones, and within 25% four times in five, though small ones can be far off."}, "notes": ["The gradients are for atoms at rest. Vzz is the tensor's principal value of largest size. A coupling is the size of eQVzz/h, for the isotope's tabulated quadrupole moment Q (Stone, IAEA, INDC(NDS)-0833, 2021). A site's number counts its element's sites in the structure's order.", "Our tests had no ²H, and no ¹⁴N in a molecule. Where water or a CH₃, NH₃ or NH₄ group turns, a measured coupling is an average, and can be far smaller.", "The remaining notes are on the crystal's structure and ground state.", "The gap in r²SCAN+rVV10 is typically 20 to 30% too narrow, by our tests."], "caution": "Some of these results are doubtful; see the notes after them.", "structure": {"cell": {"a": 8.048, "b": 9.174, "c": 10.582, "alpha": 69.48, "beta": 70.54, "gamma": 70}, "sites": [["N", "2i", 0.0016, 0.3524, 0.3098], ["N", "2i", 0.2395, 0.6635, 0.4913], ["H", "2i", 0.0824, 0.8572, 0.6515], ["H", "2i", 0.0791, 0.4297, 0.2409], ["H", "2i", 0.1794, 0.487, 0.9393], ["H", "2i", 0.2242, 0.785, 0.4813], ["H", "2i", 0.2705, 0.1632, 0.9201], ["H", "2i", 0.26, 1.0039, 0.7069], ["H", "2i", 0.295, 0.2338, 0.4953], ["H", "2i", 0.3323, 0.947, 0.5714], ["H", "2i", 0.3789, 0.6238, 0.9807], ["H", "2i", 0.4452, 0.6843, 0.3129], ["H", "2i", 0.4564, 0.0482, 0.8722], ["H", "2i", 0.4818, 0.1356, 0.2908], ["H", "2i", 0.4981, 0.4003, 0.3058], ["H", "2i", 0.5229, 0.7215, 0.9293], ["Cd", "2i", 0.1804, 0.8752, 0.0834], ["C", "2i", 0.0197, 0.2061, 0.2769], ["C", "2i", 0.0271, 0.3173, 0.7037], ["C", "2i", 0.127, 0.5797, 0.5952], ["C", "2i", 0.148, 0.4182, 0.5962], ["C", "2i", 0.2818, 0.3561, 0.4931], ["C", "2i", 0.3687, 0.6017, 0.3903], ["C", "2i", 0.3948, 0.4474, 0.388], ["P", "2i", 0.0146, 0.7368, 0.8996], ["P", "2i", 0.2427, 0.0657, 0.2947], ["O", "2i", 0.0407, 0.8798, 0.9234], ["O", "2i", 0.0481, 0.1778, 0.6968], ["O", "2i", 0.0951, 0.6245, 0.202], ["O", "2i", 0.1473, 0.3244, 0.0018], ["O", "2i", 0.1984, 0.6012, 0.8971], ["O", "2i", 0.2336, 0.9727, 0.445], ["O", "2i", 0.306, 0.9612, 0.1957], ["O", "2i", 0.3249, 0.0637, 0.8903], ["O", "2i", 0.3535, 0.923, 0.6638], ["O", "2i", 0.3686, 0.1837, 0.2474], ["O", "2i", 0.4354, 0.6787, 0.0123]], "relaxed_in": "r²SCAN+rVV10", "starting_structure": "a measured one from the Crystallography Open Database"}, "values": {"sites": {"N1": {"Vzz_1e21_V_per_m2": -7.66, "asymmetry": 0.69, "Vzz_axis": "at 84° to the line to its nearest atom, an H", "isotope": "14N", "quadrupole_coupling_size_MHz": 3.78, "highest_NQR_line_MHz": 3.49}, "N2": {"Vzz_1e21_V_per_m2": 3.88, "asymmetry": 0.77, "Vzz_axis": "at 81° to the line to its nearest atom, an H", "isotope": "14N", "quadrupole_coupling_size_MHz": 1.92, "highest_NQR_line_MHz": 1.81}, "H1": {"Vzz_1e21_V_per_m2": 2.62, "asymmetry": 0.11, "isotope": "2H", "quadrupole_coupling_size_MHz": 0.181, "highest_NQR_line_MHz": 0.141}, "H2": {"Vzz_1e21_V_per_m2": 2.73, "asymmetry": 0.22, "isotope": "2H", "quadrupole_coupling_size_MHz": 0.189, "highest_NQR_line_MHz": 0.152}, "H3": {"Vzz_1e21_V_per_m2": 2.01, "asymmetry": 0.15, "isotope": "2H", "quadrupole_coupling_size_MHz": 0.139, "highest_NQR_line_MHz": 0.109}, "H4": {"Vzz_1e21_V_per_m2": 2.14, "asymmetry": 0.23, "isotope": "2H", "quadrupole_coupling_size_MHz": 0.148, "highest_NQR_line_MHz": 0.119}, "H5": {"Vzz_1e21_V_per_m2": 3.44, "asymmetry": 0.13, "isotope": "2H", "quadrupole_coupling_size_MHz": 0.238, "highest_NQR_line_MHz": 0.186}, "H6": {"Vzz_1e21_V_per_m2": 3.67, "asymmetry": 0.1, "isotope": "2H", "quadrupole_coupling_size_MHz": 0.253, "highest_NQR_line_MHz": 0.197}, "H7": {"Vzz_1e21_V_per_m2": 2.82, "asymmetry": 0.02, "isotope": "2H", "quadrupole_coupling_size_MHz": 0.195, "highest_NQR_line_MHz": 0.147}, "H8": {"Vzz_1e21_V_per_m2": 3.24, "asymmetry": 0.12, "isotope": "2H", "quadrupole_coupling_size_MHz": 0.224, "highest_NQR_line_MHz": 0.175}, "H9": {"Vzz_1e21_V_per_m2": 3.82, "asymmetry": 0.1, "isotope": "2H", "quadrupole_coupling_size_MHz": 0.264, "highest_NQR_line_MHz": 0.205}, "H10": {"Vzz_1e21_V_per_m2": 2.78, "asymmetry": 0.08, "isotope": "2H", "quadrupole_coupling_size_MHz": 0.192, "highest_NQR_line_MHz": 0.148}, "H11": {"Vzz_1e21_V_per_m2": 3.49, "asymmetry": 0.13, "isotope": "2H", "quadrupole_coupling_size_MHz": 0.241, "highest_NQR_line_MHz": 0.188}, "H12": {"Vzz_1e21_V_per_m2": 1.56, "asymmetry": 0.1, "isotope": "2H", "quadrupole_coupling_size_MHz": 0.108, "highest_NQR_line_MHz": 0.084}, "H13": {"Vzz_1e21_V_per_m2": 2.85, "asymmetry": 0.07, "isotope": "2H", "quadrupole_coupling_size_MHz": 0.197, "highest_NQR_line_MHz": 0.151}, "H14": {"Vzz_1e21_V_per_m2": 3.56, "asymmetry": 0.12, "isotope": "2H", "quadrupole_coupling_size_MHz": 0.246, "highest_NQR_line_MHz": 0.192}, "Cd": {"Vzz_1e21_V_per_m2": -3.71, "asymmetry": 0.57}, "C1": {"Vzz_1e21_V_per_m2": 3.22, "asymmetry": 0.32}, "C2": {"Vzz_1e21_V_per_m2": 3.38, "asymmetry": 0.15}, "C3": {"Vzz_1e21_V_per_m2": -2.34, "asymmetry": 0.77}, "C4": {"Vzz_1e21_V_per_m2": -1.35, "asymmetry": 0.88}, "C5": {"Vzz_1e21_V_per_m2": 4.46, "asymmetry": 0.08}, "C6": {"Vzz_1e21_V_per_m2": -3.57, "asymmetry": 0.68}, "C7": {"Vzz_1e21_V_per_m2": 2.25, "asymmetry": 0.21}, "P1": {"Vzz_1e21_V_per_m2": 2.84, "asymmetry": 0.5}, "P2": {"Vzz_1e21_V_per_m2": 3.21, "asymmetry": 0.38}, "O1": {"Vzz_1e21_V_per_m2": 8.27, "asymmetry": 0.5, "isotope": "17O", "quadrupole_coupling_size_MHz": 5.12, "highest_NQR_line_MHz": 1.47}, "O2": {"Vzz_1e21_V_per_m2": -11.2, "asymmetry": 0.71, "isotope": "17O", "quadrupole_coupling_size_MHz": 6.92, "highest_NQR_line_MHz": 1.92}, "O3": {"Vzz_1e21_V_per_m2": -10.5, "asymmetry": 0.81, "isotope": "17O", "quadrupole_coupling_size_MHz": 6.48, "highest_NQR_line_MHz": 1.77}, "O4": {"Vzz_1e21_V_per_m2": 8.03, "asymmetry": 0.39, "isotope": "17O", "quadrupole_coupling_size_MHz": 4.97, "highest_NQR_line_MHz": 1.45}, "O5": {"Vzz_1e21_V_per_m2": 10.3, "asymmetry": 0.77, "isotope": "17O", "quadrupole_coupling_size_MHz": 6.39, "highest_NQR_line_MHz": 1.76}, "O6": {"Vzz_1e21_V_per_m2": 7.88, "asymmetry": 0.14, "isotope": "17O", "quadrupole_coupling_size_MHz": 4.88, "highest_NQR_line_MHz": 1.46}, "O7": {"Vzz_1e21_V_per_m2": 8.32, "asymmetry": 0.48, "isotope": "17O", "quadrupole_coupling_size_MHz": 5.15, "highest_NQR_line_MHz": 1.48}, "O8": {"Vzz_1e21_V_per_m2": -12.8, "asymmetry": 0.77, "isotope": "17O", "quadrupole_coupling_size_MHz": 7.92, "highest_NQR_line_MHz": 2.18}, "O9": {"Vzz_1e21_V_per_m2": -13.8, "asymmetry": 0.66, "isotope": "17O", "quadrupole_coupling_size_MHz": 8.56, "highest_NQR_line_MHz": 2.4}, "O10": {"Vzz_1e21_V_per_m2": 10.2, "asymmetry": 0.86, "isotope": "17O", "quadrupole_coupling_size_MHz": 6.3, "highest_NQR_line_MHz": 1.71}, "O11": {"Vzz_1e21_V_per_m2": -12.8, "asymmetry": 0.85, "isotope": "17O", "quadrupole_coupling_size_MHz": 7.94, "highest_NQR_line_MHz": 2.15}}}, "ground_state": {"method": "r²SCAN+rVV10", "program": "dft", "energy_above_hull_meV_per_atom": 146, "magnetic_order": "none"}, "notes_on_the_results": {"notes": ["By Löwdin's projections, N1's p orbital along the axis of Vzz holds 1.59 electrons, and the two across it 1.24 each on average; N2's p orbital along the axis of Vzz holds 1.18 electrons, and the two across it 1.40 each on average. These counts move charge from anions to cations, so they compare only between sites with like neighbours, and to about 0.03 electron. In our tests such counts followed large changes of a gradient, but not always those of about 10%.", "Where the asymmetry is near 1, Vzz's sign and axis say little."]}, "run_times": {"this_property": ["r²SCAN+rVV10 single point with electric field gradients (74 atoms, 60 k-points): 38 s on 16 vCPUs (AMD EPYC).", "r²SCAN+rVV10 single point (74 atoms, 60 k-points): 68 s on 16 vCPUs (AMD EPYC).", "Together these used 28 vCPU-minutes."]}}